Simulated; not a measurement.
{"film": "amorphous InGaZnO₄", "defect": "an oxygen vacancy", "method": "Plane-wave PAW DFT in VASP 6.6.1, with the potentials In_d, Ga_d_GW, Zn, O and H, at 450 eV, in a periodic amorphous cell of about 72 metal atoms, made self-consistent at the one k-point (¼, ¼, ¼). Each run begins with a rough one in PBEsol, which in a charged cell gives a BRMIX warning, as it starts from neutral atoms. Every run is a single point at a structure that r²SCAN relaxed in our DFT code, in a cell that a learned potential had quenched. A defect's structure is a minimum from a search about one site. It needn't be the lowest there, nor its charge the stable one. The cell has one defect for about 100 O, and a uniform background cancels any charge. Its O are matched to the perfect film's by the least movement, which also names any vacant site, and a distance from the defect is from the nearest of that site and its H. The O K edge is the absorption of X-rays by one O's 1s electron, in the dipole approximation, as the mean of three polarisations. The cell is made self-consistent, without spin, with a whole 1s electron or half of one taken from that O and from the cell, in the meta-GGA r²SCAN or LAK. With that density held, the empty levels are found at four special k-points. A line's energy is its level, plus the cost in total energy of the whole hole in the same functional, plus one constant for each method, which puts crystalline ZnO's highest peak at 537.6 eV, the median of seven published spectra, which span 1.1 eV. Lines are Gaussians, 1 eV wide at half height, and there are no vibrations or excitations of a second electron. Everything is for 528 to 548 eV. The edge is where the cross-section first reaches 0.25 Mb, the mean energy is weighted by it, and a peak is a maximum that stands out by 3% of the highest. An initial-state shift is the depth of r²SCAN's 1s level with no hole, less the mean in the perfect cell. For that, the levels of the half of the atoms that lie furthest from the defect are aligned with the perfect cell's. The O is the hydroxyl's, or at a vacancy the one within 4 Å whose level the vacancy changes most, up or down. It's compared with the O at the same site of the perfect film. A film's spectrum would be the mean over all its O. In, Ga and Zn count as bonded to O within 2.65, 2.35 and 2.5 Å, and to H within 2.45, 2.2 and 2.25, and H to O within 1.3.", "film's_making": "The film is modelled by 8 cubic, periodic and stoichiometric cells of 168 atoms, with no surface and no hydrogen of their own. A learned potential cooled each from a melt, at 10 K/ps from 1,900 to 700 K, at no pressure. r²SCAN relaxed the cells to zero pressure, though a cube keeps a shear stress of about 1 GPa, and aged them: it put a vacancy (neutral, and +2) or a proton at each O, or a hydride beside each metal atom, relaxed, undid that and relaxed again, and kept any form that was over 0.04 eV lower with no O–O or metal–metal bond. A wider search can still find lower ones. A sputtered or ALD film isn't made so, and its structure may differ.", "known_errors": "At three sites in r²SCAN with a whole hole, a 3×3×3 mesh in place of the four k-points changed the cross-section by 1% on average, and moved the edge and peaks by at most 0.1 eV, though a faint peak can come or go. No larger cell was tried, and no second code has repeated a spectrum.", "lab_check": "Six measured peaks of crystalline β-Ga₂O₃, In₂O₃ and Mg(OH)₂ were compared with our nearest ones. On the scale that we had fixed beforehand, from the highest peaks of ZnO and MgO, r²SCAN's with a whole hole were 1.0 eV off on average, or 30% of the peaks' spacing, which misses our bar of 15%. That matched different peaks of MgO, so after seeing the spectra we set the scale here on ZnO alone. On it the miss is 0.5 eV (15%) with a whole hole in either functional, which is no fresh test. Half a hole does as well on the oxides, but gives no separate first peak in the hydroxide. The heights weren't checked, and we found no measured spectrum of a film like these or of a defect.", "series": "O K edges: oxygen vacancies in amorphous InGaZnO₄", "cell": {"name": "cell 4, site 136", "atoms_with_no_defect": "In24 Ga24 Zn24 O96", "side_Å": 12.96, "film's_density_g/cm³": 5.84}, "charge": "0", "metals_about_the_vacant_site_in_the_perfect_film": "In3Ga", "atoms_within_4_Å_of_the_defect_or_described_below,_by_their_numbers_in_this_cell,_xyz_in_Å": "the vacant site: 0.00 0.00 0.00; In 17: 0.00 -0.27 -1.67; O 137: 1.79 -0.96 -0.68; In 8: 1.33 -0.80 1.51; Ga 31: 0.50 2.17 0.20; In 18: -2.02 0.08 1.04; O 117: 1.28 1.30 1.70; O 105: -0.64 -1.04 2.18; O 138: -1.35 2.11 1.18; O 132: -0.54 2.36 -1.34; O 98: 2.26 1.98 -0.88; O 165: -3.12 0.59 -0.72; O 77: -1.07 -1.88 -2.48; Ga 44: -2.39 2.09 -1.43; O 136: 0.82 0.73 -3.36; In 21: 3.50 0.26 -0.70; O 157: 2.15 -2.80 1.20; O 123: -1.48 -3.47 0.40; O 163: 0.90 -3.61 -1.09; Ga 42: -1.60 -3.27 -1.41; Ga 39: 2.60 -2.85 -0.70", "about_this_form": ["In r²SCAN this form's highest filled level lies over the conduction edge or within 0.3 eV of it, so in a larger cell the band may take its electrons."], "O": "atom 137", "is": "the most changed O within 4 Å", "neighbours_(and_how_many_O_each_metal_has)": "Ga at 2.05 Å (6 O), In at 2.11 Å (6 O), In at 2.15 Å (3 O), In at 2.25 Å (5 O)", "from_the_defect_Å": 2.14, "in_the_perfect_film": "Ga at 1.90 Å (6 O), In at 2.03 Å (4 O), In at 2.09 Å (6 O)", "moved_from_there_Å": 1.06, "initial-state_shift_in_r²SCAN_eV": 0.07, "of_which_the_change_from_the_perfect_film_eV": 0.64, "absorption_in_the_perfect_film": {"cross-section_in_Mb_at_every_0.5_eV_from_528_eV": {"r²SCAN, whole hole": "0.00 0.00 0.00 0.00 0.01 0.03 0.09 0.21 0.42 0.61 0.66 0.57 0.49 0.63 0.86 0.88 0.75 0.63 0.65 0.68 0.66 0.66 0.68 0.76 0.80 0.73 0.71 0.69 0.63 0.53 0.42 0.34 0.29 0.29 0.29 0.29 0.30 0.30 0.31 0.34 0.35", "r²SCAN, half a hole": "0.00 0.00 0.00 0.01 0.02 0.06 0.15 0.29 0.44 0.57 0.66 0.59 0.48 0.61 0.87 0.94 0.81 0.72 0.72 0.71 0.70 0.70 0.77 0.89 0.97 0.98 0.98 0.93 0.82 0.68 0.53 0.43 0.39 0.38 0.38 0.37 0.35 0.35 0.38 0.39 0.36", "LAK, whole hole": "0.00 0.00 0.00 0.00 0.01 0.03 0.10 0.23 0.44 0.60 0.63 0.53 0.47 0.63 0.88 0.88 0.71 0.60 0.62 0.65 0.64 0.63 0.64 0.71 0.76 0.72 0.70 0.70 0.64 0.52 0.40 0.32 0.28 0.28 0.29 0.29 0.30 0.30 0.31 0.34 0.33"}, "peaks_in_eV_(and_Mb)": {"r²SCAN, whole hole": "532.9 (0.66), 535.2 (0.90), 539.8 (0.80)", "r²SCAN, half a hole": "533.1 (0.66), 535.4 (0.95), 540.8 (0.98), 547.3 (0.39)", "LAK, whole hole": "532.8 (0.64), 535.2 (0.92), 539.9 (0.76)"}, "edge_eV": {"r²SCAN, whole hole": 531.6, "r²SCAN, half a hole": 531.37, "LAK, whole hole": 531.54}, "mean_energy_eV": {"r²SCAN, whole hole": 538.74, "r²SCAN, half a hole": 539.0, "LAK, whole hole": 538.72}}, "absorption_with_the_defect": {"cross-section_in_Mb_at_every_0.5_eV_from_528_eV": {"r²SCAN, whole hole": "0.00 0.00 0.00 0.00 0.01 0.05 0.13 0.26 0.44 0.56 0.66 0.79 0.85 0.97 1.02 0.93 0.77 0.58 0.50 0.53 0.53 0.50 0.56 0.62 0.60 0.56 0.57 0.59 0.55 0.52 0.47 0.36 0.29 0.28 0.30 0.32 0.35 0.38 0.39 0.38 0.37", "r²SCAN, half a hole": "0.00 0.00 0.00 0.02 0.07 0.13 0.21 0.35 0.49 0.57 0.68 0.84 0.88 1.05 1.20 1.11 0.86 0.69 0.67 0.67 0.62 0.62 0.66 0.67 0.65 0.68 0.73 0.74 0.74 0.70 0.54 0.40 0.35 0.35 0.36 0.40 0.42 0.42 0.42 0.42 0.40", "LAK, whole hole": "0.00 0.00 0.00 0.00 0.01 0.06 0.14 0.28 0.44 0.55 0.64 0.79 0.89 1.00 1.00 0.88 0.70 0.52 0.46 0.48 0.48 0.46 0.52 0.58 0.57 0.54 0.55 0.57 0.54 0.52 0.47 0.37 0.29 0.28 0.30 0.33 0.37 0.39 0.39 0.37 0.35"}, "peaks_in_eV_(and_Mb)": {"r²SCAN, whole hole": "534.9 (1.02), 537.7 (0.54), 539.6 (0.63), 541.4 (0.59)", "r²SCAN, half a hole": "535.0 (1.20), 541.3 (0.75)", "LAK, whole hole": "534.7 (1.02), 539.7 (0.58), 541.4 (0.57), 546.6 (0.39)"}, "edge_eV": {"r²SCAN, whole hole": 531.46, "r²SCAN, half a hole": 531.15, "LAK, whole hole": 531.42}, "mean_energy_eV": {"r²SCAN, whole hole": 538.51, "r²SCAN, half a hole": 538.53, "LAK, whole hole": 538.51}}, "change_from_the_perfect_film_eV": {"edge": {"r²SCAN, whole hole": -0.14, "r²SCAN, half a hole": -0.22, "LAK, whole hole": -0.12}, "mean energy": {"r²SCAN, whole hole": -0.22, "r²SCAN, half a hole": -0.47, "LAK, whole hole": -0.21}}, "run_times": ["r²SCAN ground state, with core levels and field gradients, in VASP, 2 runs (167 to 168 atoms): 839 to 1,881 s each on 16 vCPUs (Intel Xeon).", "r²SCAN single point with a core hole, and its absorption at that density, in VASP, 2 runs (167 to 168 atoms): 2,070 to 2,248 s each on 16 vCPUs (AMD EPYC, Intel Xeon).", "r²SCAN single point with half a core hole, and its absorption at that density, in VASP, 2 runs (167 to 168 atoms): 2,041 to 2,532 s each on 16 vCPUs (AMD EPYC, Intel Xeon).", "LAK single point with a core hole, and its absorption at that density, in VASP, 2 runs (167 to 168 atoms): 2,450 to 2,467 s each on 16 vCPUs (AMD EPYC).", "LAK ground state, with core levels and field gradients, in VASP, 2 runs (167 to 168 atoms): 911 to 1,572 s each on 16 vCPUs (AMD EPYC, Intel Xeon)."]}